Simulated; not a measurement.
{"formula": "Mn5SnO8", "space_group": "P1", "property": "band gap", "method": {"name": "HSE06, without phonons or spin–orbit coupling, but for the values that name the coupling", "program": "dft", "known_error": "In our tests on 44 magnetic insulators of 3d metals, HSE06 missed the measured gap, mostly an edge of absorption, by 0.7 eV on average, and was usually too wide."}, "notes": ["HSE06 can hold up moments and open a false gap in a compound that is really a metal, as many with one d electron or a mixed valence are.", "That is with the moments along c, and is only an estimate, since a magnet's band edges may be other states in the two methods.", "The remaining notes are on the crystal's structure and ground state.", "r²SCAN+U can choose the wrong magnetic order, or give one to a crystal that really has none."], "caution": "The crystal's structure or ground state is in some doubt; see the notes after the results.", "values": {"band_gap_eV": 1.12, "gap_type": "direct", "valence_top_at": "Γ", "conduction_bottom_at": "Γ", "least_direct_gap_eV": 1.12, "band_gap_with_spin_orbit_eV": 1.12, "sizes_of_the_largest_moments_within_atomic_spheres_μB": {"Mn": 4.17, "O": 0.13}}, "structure": {"cell": {"a": 6.062, "b": 6.21, "c": 10.523, "alpha": 87.8, "beta": 73.56, "gamma": 61.61}, "sites": [["Mn", "1a", 0, 0, 0], ["Mn", "1a", -0.009, 0.2424, 0.2444], ["Mn", "1a", -0.0002, 0.9746, 0.5007], ["Mn", "1a", 0.0062, 0.73, 0.744], ["Mn", "1a", 0.0106, 0.4825, 0.4978], ["Mn", "1a", 0.3787, 0.5608, 0.185], ["Mn", "1a", 0.3899, 0.04, 0.6869], ["Mn", "1a", 0.4814, 0.0102, 0.0032], ["Mn", "1a", 0.49, 0.4858, 0.5015], ["Mn", "1a", 1.0005, 0.4852, 0.9984], ["Sn", "1a", 0.605, 0.9224, 0.3113], ["Sn", "1a", 0.6104, 0.4298, 0.8104], ["O", "1a", 0.2145, 0.6272, 0.8776], ["O", "1a", 0.2212, 0.3854, 0.1122], ["O", "1a", 0.2222, 0.129, 0.3794], ["O", "1a", 0.231, 0.8448, 0.6361], ["O", "1a", 0.2666, 0.1158, 0.8882], ["O", "1a", 0.2673, 0.6115, 0.3887], ["O", "1a", 0.2623, 0.8978, 0.1153], ["O", "1a", 0.2697, 0.3777, 0.617], ["O", "1a", 0.7285, 0.8795, 0.1116], ["O", "1a", 0.7322, 0.1058, 0.8809], ["O", "1a", 0.7313, 0.5971, 0.3835], ["O", "1a", 0.7377, 0.3582, 0.6137], ["O", "1a", 0.7541, 0.1038, 0.3722], ["O", "1a", 0.7836, 0.6009, 0.8686], ["O", "1a", 0.7785, 0.3685, 0.105], ["O", "1a", 0.7888, 0.8243, 0.6305]], "relaxed_in": "r²SCAN+U (U = 1.7 eV on Mn)", "starting_structure": "a calculated one from the Materials Project"}, "ground_state": {"method": "r²SCAN+U", "program": "dft", "energy_above_hull_meV_per_atom": 85, "band_gap_eV": 0.36, "band_gap_with_spin_orbit_eV": 0.36, "magnetic_order": "ferrimagnetic"}, "notes_on_the_results": {"notes": ["Both edges belong to the spin of the positive moments.", "Spin–orbit coupling doesn't change the gap in r²SCAN+U on this structure, and so is taken not to change HSE06's.", "The remaining notes are on the crystal's structure and ground state.", "Another structure of this formula, one built by analogy in space group R-3m, lies 50 meV per atom below the crystal.", "Its opposed Mn moments are equal, as in an antiferromagnet, and it counts as ferrimagnetic only because no symmetry relates their sites."]}, "run_times": {"this_property": ["HSE06 single point with band energies (28 atoms, 24 k-points, bands at 6 k-points, spin-polarised): 1.7 min on 16 vCPUs (AMD EPYC)."]}}